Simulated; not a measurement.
{"formula": "Co2AuSn4", "space_group": "R-3m", "property": "plasma frequency and Fermi velocity", "method": {"name": "r²SCAN", "program": "The DFT code and BoltzTraP2 26.3.1", "known_error": "In our tests on 28 metals, its plasma frequencies missed the measured ones by 13% in the median and were mostly too high, most of all in the magnets Fe and FeSn, at 1.7 and 2.6 times the measured."}, "notes": ["BoltzTraP2 interpolated the bands from 512 irreducible k-points. The sums over the Fermi surface are at 300 K, without spin–orbit coupling. The plasma frequency is Drude's, unscreened. All electrons are taken to have one mean free path λ, which isn't calculated. Correlations that make electrons heavier are left out.", "The remaining notes are on the crystal's structure and ground state.", "r²SCAN puts the magnetic metals Cr, Fe and Co too low in energy beside many of their compounds, so one that has been made can seem unstable, most of all where that element is among its competing phases. r²SCAN puts grey tin, the reference for Sn, about 0.1 eV per atom too far below white tin, the metal (against the real difference in Mehl et al., arXiv:2010.07168). So a metal's formation energy can be about 0.1 eV too high for each Sn atom, as our fit to measured intermetallics also finds, with a wide scatter. That changes its energy above the hull only where elemental Sn is a competing phase."], "structure": {"cell": {"a": 4.158, "c": 27.092}, "sites": [["Co", "6c", 0, 0, 0.0987], ["Au", "3a", 0, 0, 0], ["Sn", "6c", 0, 0, 0.1989], ["Sn", "6c", 0, 0, 0.3908]], "relaxed_in": "r²SCAN", "starting_structure": "a calculated one from the Alexandria database"}, "values": {"plasma_frequency_eV": 4.95, "rms_fermi_velocity_1e5_m_per_s": 6.22, "resistivity_times_mean_free_path_1e-16_ohm_m2": 12.6, "lowest_plasma_frequency_eV": 3.14, "highest_plasma_frequency_eV": 5.65, "resistivity_times_mean_free_path_along_best_axis_1e-16_ohm_m2": 9.72, "resistivity_times_mean_free_path_along_worst_axis_1e-16_ohm_m2": 31.1}, "ground_state": {"method": "r²SCAN", "program": "dft", "energy_above_hull_meV_per_atom": 48, "magnetic_order": "none"}, "notes_on_the_results": {"notes": ["The plasma frequency is 5.65 eV in the ab plane and 3.14 along c, with a root mean square of 4.95. On their own k-mesh, these sums have 0.47 states per eV and atom at the Fermi level.", "The resistivity times λ is 9.72 × 10⁻¹⁶ Ω m² in the ab plane and 31.1 along c, with a harmonic mean of 12.6."]}, "run_times": {"this_property": ["r²SCAN single point with band energies (7 atoms, 392 k-points, bands at 72 k-points): 17 s on 4 vCPUs (AMD EPYC).", "r²SCAN single point with band energies, 4 runs (7 atoms, 392 k-points): from 7 s (bands at 198 k-points) to 16 s (bands at 320 k-points) on 16 vCPUs (AMD EPYC), summing to 48 s.", "BoltzTraP2, band interpolation and Boltzmann transport, 3 runs (7 atoms, 6 bands): from 5 s (72 irreducible k-points) to 6 s (512 irreducible k-points) on 4 vCPUs (AMD EPYC), summing to 16 s.", "Together these used 15 vCPU-minutes."]}}